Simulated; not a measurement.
{"formula": "Fe3Ga", "space_group": "Fm-3m", "property": "relaxed structure and ground state", "method": {"name": "PBE0", "program": "dft", "in_general": "The crystal is relaxed with density functional theory in a plane-wave PAW code, using PBE0, a hybrid functional with a quarter of exact exchange, with spin. DFT starts from a learned potential's guess (PET-MAD or PET-OMat) where that lies near the starting structure, and from the starting structure too where the guess goes far. A few collinear magnetic orders are tried wherever a moment survives, and the relaxation keeps the starting symmetry unless such an order lowers it. All this is at 0 K, for perfectly ordered crystals, without zero-point energy, spin–orbit coupling, a Hubbard U or long-range dispersion forces. Here r²SCAN relaxes each crystal first and searches its magnetic orders. PBE0 then relaxes it again on a coarser k-mesh, and its energy is corrected to the usual mesh by the change that r²SCAN shows between the two. In HSE06, where we tested it, that leaves an error of about 2 meV per atom in an insulator, and up to 20 in a metal. Where both functionals give a crystal no moments and a gap of over 0.15 eV, and r²SCAN shows that the coarser mesh displaces its structure, that is corrected in the same way.", "caveats": ["In a magnetic alloy or element, PBE0 has several states of the d orbitals, and one of lower symmetry may lie below this one. In our tests in HSE06 one did in four of eight such metals, by 0.04 to 0.21 eV per atom. Opposed spins can themselves lower the symmetry and reach such a state, so the difference between the two orders may be off by as much.", "Fe–Ga crystals of this composition are usually body-centred cubic, and only partly ordered. This is their fully ordered form, in Fm-3m, with the same cubic axes."]}, "notes": ["In a magnetic alloy or element, PBE0 has several states of the d orbitals, and one of lower symmetry may lie below this one. In our tests in HSE06 one did in four of eight such metals, by 0.04 to 0.21 eV per atom. Opposed spins can themselves lower the symmetry and reach such a state, so the difference between the two orders may be off by as much.", "PBE0 began from r²SCAN's result, and ran on a coarser k-mesh. Its energy is corrected to the usual mesh by the change that r²SCAN shows between the two, which in a metal leaves it uncertain by 5 to 20 meV per atom."], "values": {"volume_Å3_per_atom": 12.91, "density_g_per_cm3": 7.63, "formation_energy_eV_per_atom": -0.075, "band_gap_eV": 0.0, "magnetic_order": "ferromagnetic", "net_spin_moment_μB_per_formula_unit": 9.0, "largest_atomic_spin_moment_μB": 3.26}, "structure": {"cell": {"a": 5.911}, "sites": [["Fe", "4a", 0, 0, 0], ["Fe", "8c", 0.25, 0.25, 0.25], ["Ga", "4b", 0.5, 0.5, 0.5]], "relaxed_in": "PBE0", "starting_structure": "a calculated one from the Materials Project", "before_relaxation": {"space_group": "Fm-3m", "cell": {"a": 5.783}, "sites": [["Fe", "4a", 0, 0, 0], ["Fe", "8c", 0.25, 0.25, 0.25], ["Ga", "4b", 0.5, 0.5, 0.5]]}}, "notes_on_the_results": {"notes": ["Relaxed Fe₃Ga: space group Fm-3m, 4 atoms in the primitive cell, 12.91 Å³ per atom, 7.63 g/cm³", "Neighbours: Fe1 has 8 Fe at 2.56 Å and 6 Ga at 2.96 Å. Fe2 has 4 Ga at 2.56 Å and 10 Fe (4 at 2.56 and 6 at 2.96 Å). Ga has 14 Fe (8 at 2.56 and 6 at 2.96 Å).", "Formation energy: −0.075 eV per atom, from ferromagnetic bcc Fe (space group Im-3m) and α-Ga (space group Cmce).", "Magnetism: ferromagnetic, with a net moment of 9.00 μB per formula unit (μ₀M = 2.031 T). The moments within atomic spheres, whose radii are about 0.4 of each atom's shortest bond and so grow with it, are Fe1 2.97, Fe2 3.26, Ga −0.08 μB. r²SCAN searched the magnetic orders from nine collinear starts, and its best with opposed spins was then relaxed in PBE0 too. In PBE0 that lies 33 meV per Fe above parallel spins, give or take 27 on these k-meshes. In r²SCAN itself, the best order with opposed spins lies 113 meV per Fe above parallel spins.", "r²SCAN had relaxed the crystal to 12.16 Å³ per atom.", "Band gap (PBE0): none, so it is a metal."]}, "run_times": {"this_calculation": ["r²SCAN single point, 15 runs: from 5 s (4 atoms, 9×9×9 k-mesh, light settings) to 36 s (8 atoms, 864 k-points, spin-polarised) on 4 vCPUs (Intel Xeon), summing to 3.7 min.", "r²SCAN single point, 2 runs (16 atoms, spin-polarised): 11 s (216 k-points, light settings) and 13 s (480 k-points) on 16 vCPUs.", "r²SCAN relaxation (4 atoms, 9×9×9 k-mesh, spin-polarised, 6 steps): 13 s on 4 vCPUs (Intel Xeon).", "r²SCAN relaxation, 5 runs (spin-polarised): from 11 s (4 atoms, 16×16×16 k-mesh, 4 steps) to 44 s (16 atoms, 210 k-points, 11 steps) on 16 vCPUs, summing to 1.7 min.", "PBE0 single point, 4 runs (spin-polarised): from 98 s (4 atoms, 8×8×8 k-mesh) to 16 min (8 atoms, 256 k-points) on 16 vCPUs (AMD EPYC), summing to 27 min.", "PBE0 relaxation, 2 runs (spin-polarised): 6.0 min (4 atoms, 8×8×8 k-mesh, 5 steps) and 16 min (8 atoms, 256 k-points, 7 steps) on 16 vCPUs (AMD EPYC).", "Together these used 14 vCPU-hours."]}}